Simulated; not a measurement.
{"formula": "CaAu2InGa", "space_group": "P4/nmm", "property": "Mössbauer parameters", "of": {"nucleus": "197Au"}, "method": {"name": "r²SCAN", "program": "dft", "known_error": "Those of linear gold(I) were 11 to 38% too small, and those of square-planar gold(III) up to 1.9 mm/s off, most of all where the measured one is near zero."}, "notes": ["Spin–orbit coupling is left out, which can move the gradients at and beside Au and In. In our tests it moved some heavy elements' by next to nothing, and Bi's in Bi₂Se₃ by over half.", "The line was fitted to shifts from −1.47 to +2.45 mm/s, so one outside that range may be further off."], "caution": "Some of these results are doubtful; see the notes after them.", "values": {"sites": {"Au1": {"isomer_shift_mm_per_s": null, "quadrupole_splitting_mm_per_s": -0.23, "Vzz_1e21_V_per_m2": -2.16, "asymmetry": 0, "Vzz_axis": "along c"}, "Au2": {"isomer_shift_mm_per_s": null, "quadrupole_splitting_mm_per_s": 0.22, "Vzz_1e21_V_per_m2": 2.12, "asymmetry": 0, "Vzz_axis": "along c (towards a neighbouring In)"}}}, "structure": {"origin_choice": 2, "cell": {"a": 4.45, "c": 11.188}, "sites": [["Ca", "2c", 0.25, 0.25, 0.2678], ["Au", "2a", 0.75, 0.25, 0], ["Au", "2c", 0.25, 0.25, 0.6189], ["In", "2c", 0.25, 0.25, 0.8577], ["Ga", "2b", 0.75, 0.25, 0.5]], "relaxed_in": "r²SCAN", "starting_structure": "a calculated one from the Open Quantum Materials Database"}, "ground_state": {"method": "r²SCAN", "program": "dft", "energy_above_hull_meV_per_atom": 59, "magnetic_order": "none"}, "notes_on_the_results": {"notes": ["The parameters are for atoms at rest. Velocities are for the γ ray of 77.3 keV. The splitting has the sign of eQVzz, for the ground level's tabulated quadrupole moment Q of +547 mb (Stone, IAEA, INDC(NDS)-0833, 2021). A site's number counts its element's sites in the structure's order.", "At Au1 the isomer shift comes out as +2.96 mm/s.", "At Au1, a coarser mesh of k-points changes the quadrupole splitting by 0.03 mm/s.", "At Au2 the isomer shift comes out as +4.60 mm/s.", "At Au2, a coarser mesh of k-points changes the quadrupole splitting by 0.02 mm/s.", "By Löwdin's projections in the DFT code, Au1's d orbitals hold 9.67 electrons, and dxy + dx²−y² − (dxz + dyz)/2 − dz² is +0.02, with z along the axis of Vzz; Au2's d orbitals hold 9.57 electrons, and dxy + dx²−y² − (dxz + dyz)/2 − dz² is −0.03, with z along the axis of Vzz. These counts move charge from anions to cations, so they compare only between sites with like neighbours, and to about 0.03 electron. A positive imbalance makes Vzz more positive, but uneven p orbitals, which aren't counted, often outweigh it.", "The isomer shift is against a source in Pt, from the density at the nucleus by a straight line that is fitted to the measured shifts of 12 sites. It misses those by nearly a fifth of their range, so the shift isn't given as a value."]}, "run_times": {"this_property": ["r²SCAN single point with electric field gradients (10 atoms, 1,690 k-points): 70 s on 4 vCPUs (Intel Xeon).", "r²SCAN single point with electric field gradients on a coarser k-mesh as a check (10 atoms, 784 k-points): 27 s on 4 vCPUs (Intel Xeon).", "r²SCAN single point (10 atoms, 384 k-points): 25 s on 4 vCPUs (AMD EPYC).", "Together these used 8.1 vCPU-minutes."]}}